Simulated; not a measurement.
{"material": "A free film of β (C2/m) Ga2O3 with (100) faces, 6 layers of cations thick, in a 2×1 cell, at its crystal's own lattice, with 2 × (O replaced by NH) on each face of the cell", "series": ["A free film of β (C2/m) Ga2O3 with (100) faces, 6 layers of cations thick, in a 2×1 cell, at its crystal's own lattice, with both faces ended alike. What changes is the ending."], "method": "Plane-wave PAW DFT in VASP 6.6.1, with static nuclei and a 600 eV cutoff, on a neutral periodic film of Ga24O32N4H4 with 14 Å of vacuum and a dipole correction. It was cut from the crystal's r²SCAN+rVV10 structure (indexed on a cell of 12.246, 3.042 and 5.813 Å at 90.0°, 103.8° and 90.0°), with a face of 6.084 × 5.813 Å at 90.0°. Energies are on a 3×3 k-mesh. Levels are on a 3×4 one with Γ, which can miss a band's edge, and so are HSE06's energies, as differences from r²SCAN+rVV10's. One-shot HSE06 is HSE06's energy and levels on r²SCAN+rVV10's orbitals, without self-consistency. There is no vibrational energy, substrate or electrode. The learned potential PET-MAD, with an electrostatic term of ours, relaxed 692 arrangements of a face on 2 cuts of the crystal, with the inside held, and then 44 whole films. It also relaxed 1 start made from the forms that like films take at another thickness or strain, in a smaller cell or in a like compound. With steps from PET-MAD, r²SCAN+rVV10 relaxed 2 structures, and this is the lowest that keeps the phase. The others ended +0.15 eV from it. No larger cell was searched, and no other phase unless this film or a like one fell into it. Its cations were cut only as they can be in the face's smallest cell. Every atom was free, with no symmetry. The other functionals' values are single points on that structure and on its crystal's. By our own marks, a film keeps its phase if at most a twentieth of its middle layers' bonds break, as few are new, and as vectors they lie within 0.35 Å of the crystal's on average. A bond that moves by over 1.2 Å counts as broken.", "known_errors": ["We have no measured energy for this sort of ending.", "The crystals' ionisation energies in HSE06, one-shot or self-consistent, against 9 from photoemission on oxides and GaN: 7% off on average (our mark is 10%), and 3 are too large in size; the changes between them are 71% off (mark 50%), and 24 of 27 go the right way. This missed our marks.", "A search with twice the effort, from another seed, found a lower form, by over 0.02 J/m², in 3 of 34 films with an ending or moved ions that keep their phase. The largest gain was 0.09 J/m², or 8% of their mean surface energy.", "The records give the forms so found, but a film with no such start may have missed as much.", "With hydrogen on the faces, the levels depend on which of several nearly tied arrangements is lowest. In 33 of our first 94 watered films with several forms, those within 0.1 eV of each other differed by over 0.5 eV in the vacuum's step, and by up to 1.9 eV, or 30% of an ionisation energy.", "In PBEsol, Quantum ESPRESSO's energies for each area differ from VASP's by 1.1% on average, in 82 of our bare films.", "On average over the 11 of our bare Ga2O3 films that had both, one-shot HSE06 differs from self-consistent HSE06 by 0.3% in the energy for each area, +0.09 eV (+1.2%) in the ionisation energy and +0.02 eV (+0.5%) in the gap."], "thickness_at_the_crystal's_density_nm": 1.78, "r²SCAN+rVV10_phase": "Of the 56 bonds that its middle has as cut, it has broken 0, and it has made 0 new. As vectors they lie 0.02 Å from the crystal's. The coordination there is 4.9. So it keeps its phase.", "energies": {"about": "The film's energy over that of its crystal and the gases, for the area of its two faces, so it's their mean. The cell takes up 4 NH3 and gives off 4 H2O, as free molecules at 0 K.", "surface_energy_J_per_m2": {"r²SCAN+rVV10": 1.253, "r²SCAN": 1.064, "PBEsol": 0.853, "LDA": 1.019, "one-shot HSE06": 0.863, "spread_as_percent_of_the_main_value": 32}, "the_compound's_usual_phase": "β (C2/m)", "the_film's_energy_over_that_phase's_crystal_and_the_gases_meV_per_cation": {"r²SCAN+rVV10": 230.5, "r²SCAN": 195.8, "PBEsol": 156.9, "LDA": 187.4, "one-shot HSE06": 158.8}, "coverage": "5.65 × (O replaced by NH) per nm²", "energy_of_the_change_from_the_bare_film_eV": {"for": "each (O replaced by NH)", "r²SCAN+rVV10": 0.402, "r²SCAN": 0.431, "PBEsol": 0.291, "LDA": 0.27, "one-shot HSE06": 0.359, "methods_agree_on_the_sign": "yes"}}, "r²SCAN+rVV10_stress": {"about": "The film's stress beyond its crystal's, as the mean of its two faces. It's positive where a face would shrink, and x is along the cell's first axis.", "surface_stress_N_per_m": {"xx": 2.26, "yy": 0.26, "xy": 0.0}}, "levels_eV": {"the_top's_vacuum_over_the_bottom's": {"r²SCAN+rVV10": 0.0, "r²SCAN": 0.0, "PBEsol": 0.0, "LDA": 0.0}, "about_the_edges": "Against the vacuum beside each face. The film's own edges are its last filled and first empty levels, wherever in the film they lie. The crystal's edges are those of the bulk, placed by the mean potential at the middle layers' cations, so they leave out surface states and confinement.", "the_film's_own_edges": {"r²SCAN+rVV10": {"top": {"ionisation_energy": 5.35, "electron_affinity": 2.73}, "bottom": {"ionisation_energy": 5.35, "electron_affinity": 2.72}, "gap": 2.62}, "one-shot HSE06": {"top": {"ionisation_energy": 6.01, "electron_affinity": 2.41}, "bottom": {"ionisation_energy": 6.01, "electron_affinity": 2.41}, "gap": 3.6}}, "the_crystal's_edges": {"r²SCAN+rVV10": {"top": {"ionisation_energy": 5.83, "electron_affinity": 2.88}, "bottom": {"ionisation_energy": 5.82, "electron_affinity": 2.88}, "gap": 2.94}, "one-shot HSE06": {"top": {"ionisation_energy": 6.67, "electron_affinity": 2.55}, "bottom": {"ionisation_energy": 6.67, "electron_affinity": 2.55}, "gap": 4.12}}, "change_in_the_crystal's_ionisation_energy_from_the_bare_film_as_the_faces'_mean": {"r²SCAN+rVV10": -1.5, "one-shot HSE06": -1.51, "methods_agree_on_the_sign": "yes"}}, "r²SCAN+rVV10_structure": {"about": "Coordinations are Hoppe's effective ones, with their weighted bond lengths. An anion's charge is Bader's, with its hydrogens'. A face's anions are those down to 1.2 Å under its outer layer of cations.", "space_group_within_0.05_A": "P2_1/m", "its_cut_leaves_two_like_faces": true, "the_crystal": {"coordination": 4.9, "bond_A": 1.931, "bader_charge_e": 1.95, "anions": ["8 O on 3 cations at 1.89 Å, -1.30 e", "4 O on 4 cations at 2.01 Å, -1.31 e"]}, "layers_of_cations_from_the_top": {"coordination": [4.5, 4.9, 4.9, 4.9, 4.9, 4.5], "bond_A": [1.94, 1.929, 1.931, 1.931, 1.929, 1.94], "bader_charge_e": [1.83, 1.96, 1.96, 1.96, 1.96, 1.83]}, "spacings_between_them_A": [2.977, 2.951, 2.97, 2.952, 2.977], "their_changes_from_the_crystal's_percent": [0.2, -0.8, 0.0, -0.8, 0.2], "each_face's_anions_and_any_foreign_ones_inside": {"top": ["2 NH on 3 cations at 2.00 Å, -1.05 e", "2 O on 3 cations at 1.95 Å, -1.31 e"], "bottom": ["2 NH on 3 cations at 2.00 Å, -1.05 e", "2 O on 3 cations at 1.95 Å, -1.31 e"]}, "cell_A": [[6.084, 0.0, 0.0], [0.0, 5.813, 0.0], [0.0, 0.0, 32.2]], "fractional_positions": {"H": "0.7500 0.7616 0.7831; 0.2500 0.2227 0.7828; 0.7495 0.7669 0.2172; 0.2494 0.2279 0.2169", "N": "0.7500 0.7135 0.7527; 0.2500 0.2706 0.7523; 0.7495 0.7190 0.2477; 0.2495 0.2761 0.2473", "O": "0.2500 0.7138 0.7481; 0.7500 0.2706 0.7475; 0.0000 0.9893 0.6864; 0.5000 0.9893 0.6864; 0.0000 0.4960 0.6816; 0.5000 0.4960 0.6816; 0.2500 0.2156 0.6224; 0.7500 0.2144 0.6222; 0.7499 0.7683 0.6206; 0.2499 0.7697 0.6205; 0.9999 0.9695 0.5637; 0.4998 0.9695 0.5637; 0.9999 0.5221 0.5615; 0.4997 0.5221 0.5615; 0.7497 0.2386 0.5017; 0.2497 0.2386 0.5017; 0.7497 0.7516 0.4984; 0.2496 0.7516 0.4983; 0.4997 0.4681 0.4385; 0.9995 0.4681 0.4385; 0.4996 0.0208 0.4363; 0.9995 0.0208 0.4363; 0.7496 0.2205 0.3795; 0.2496 0.2218 0.3794; 0.2495 0.7757 0.3778; 0.7495 0.7745 0.3776; 0.9995 0.4937 0.3184; 0.4995 0.4937 0.3184; 0.4995 0.0003 0.3136; 0.9995 0.0003 0.3136; 0.2495 0.7189 0.2525; 0.7495 0.2758 0.2519", "Ga": "0.0001 0.4925 0.7407; 0.5000 0.4925 0.7407; 0.7500 0.9924 0.7197; 0.2500 0.9904 0.7197; 0.2500 0.4931 0.6492; 0.7500 0.4905 0.6492; 0.0001 0.0071 0.6263; 0.4999 0.0071 0.6263; 0.7498 0.7318 0.5583; 0.2498 0.7320 0.5582; 0.9998 0.2453 0.5340; 0.4996 0.2453 0.5340; 0.4997 0.7451 0.4660; 0.9996 0.7451 0.4660; 0.7496 0.2584 0.4418; 0.2496 0.2586 0.4417; 0.4997 0.9831 0.3737; 0.9994 0.9831 0.3737; 0.2495 0.4997 0.3508; 0.7495 0.4970 0.3507; 0.2495 0.9971 0.2803; 0.7495 0.9992 0.2803; 0.9995 0.4971 0.2592; 0.4995 0.4971 0.2592"}}, "run_times": ["a search of the faces with the learned potential PET-MAD, 6 runs (30 to 64 atoms): 122 to 187 s each on 16 vCPUs (AMD EPYC, Intel Xeon).", "relaxations with the learned potential PET-MAD, 3 runs (30 to 64 atoms): 23 to 34 s each on 8 vCPUs (AMD EPYC, Intel Xeon).", "a film's PBEsol single point in Quantum ESPRESSO (30 atoms): 456 s on 16 vCPUs (AMD EPYC).", "a crystal's PBEsol single point in Quantum ESPRESSO (10 atoms): 83 s on 8 vCPUs (AMD EPYC)."]}